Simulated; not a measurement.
{"formula": "RhCuSn4", "space_group": "I4_1/amd", "property": "plasma frequency and Fermi velocity", "method": {"name": "r²SCAN", "program": "The DFT code and BoltzTraP2 26.3.1", "known_error": "In our tests on 28 metals, its plasma frequencies missed the measured ones by 13% in the median and were mostly too high, most of all in the magnets Fe and FeSn, at 1.7 and 2.6 times the measured."}, "notes": ["BoltzTraP2 interpolated the bands from 2533 irreducible k-points. The sums over the Fermi surface are at 300 K, without spin–orbit coupling. The plasma frequency is Drude's, unscreened. All electrons are taken to have one mean free path λ, which isn't calculated. Correlations that make electrons heavier are left out.", "The remaining notes are on the crystal's structure and ground state.", "r²SCAN puts grey tin, the reference for Sn, about 0.1 eV per atom too far below white tin, the metal (against the real difference in Mehl et al., arXiv:2010.07168). So a metal's formation energy can be about 0.1 eV too high for each Sn atom, as our fit to measured intermetallics also finds, with a wide scatter. That changes its energy above the hull only where elemental Sn is a competing phase."], "structure": {"origin_choice": 2, "cell": {"a": 6.358, "c": 12.782}, "sites": [["Rh", "4a", 0, 0.75, 0.125], ["Cu", "4b", 0, 0.25, 0.375], ["Sn", "16f", 0.2511, 0, 0]], "relaxed_in": "r²SCAN", "starting_structure": "a calculated one from the Alexandria database"}, "values": {"plasma_frequency_eV": 5.02, "rms_fermi_velocity_1e5_m_per_s": 7.74, "resistivity_times_mean_free_path_1e-16_ohm_m2": 16.1, "lowest_plasma_frequency_eV": 4.99, "highest_plasma_frequency_eV": 5.07, "resistivity_times_mean_free_path_along_best_axis_1e-16_ohm_m2": 15.8, "resistivity_times_mean_free_path_along_worst_axis_1e-16_ohm_m2": 16.2}, "ground_state": {"method": "r²SCAN", "program": "dft", "energy_above_hull_meV_per_atom": 33, "magnetic_order": "none"}, "notes_on_the_results": {"notes": ["The plasma frequency is 4.99 eV in the ab plane and 5.07 along c, with a root mean square of 5.02. On their own k-mesh, these sums have 0.35 states per eV and atom at the Fermi level.", "The resistivity times λ is 16.2 × 10⁻¹⁶ Ω m² in the ab plane and 15.8 along c, with a harmonic mean of 16.1.", "The remaining notes are on the crystal's structure and ground state.", "The crystal's relaxation began in space group Imma with 12 atoms in the primitive cell, and ended within 0.03 Å of the higher symmetry of space group I4_1/amd."]}, "run_times": {"this_property": ["r²SCAN single point with band energies, 11 runs (12 atoms, 200 k-points): from 11 s (bands at 59 k-points) to 46 s (bands at 844 k-points) on 16 vCPUs (AMD EPYC), summing to 5.9 min.", "BoltzTraP2, band interpolation and Boltzmann transport, 5 runs (12 atoms, 8 bands): from 8 s (59 irreducible k-points) to 49 s (2,533 irreducible k-points) on 4 vCPUs (AMD EPYC), summing to 90 s.", "Together these used 1.7 vCPU-hours."]}}